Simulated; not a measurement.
{"formula": "Pd14AgTe", "space_group": "Amm2", "property": "electric field gradients and quadrupole couplings", "method": {"name": "r²SCAN", "program": "our DFT code", "known_error": "In our tests on 74 crystals, none a known magnet or with a U, 83 quadrupole couplings lay typically 10% from the measured ones, but small ones can be far off, and in four salts with nearly degenerate d orbitals Fe's Mössbauer splittings were mostly 1.6 to 3 times too large."}, "notes": ["The gradients are for atoms at rest. Vzz is the tensor's principal value of largest size. A coupling is the size of eQVzz/h, for the isotope's tabulated quadrupole moment Q (Stone, IAEA, INDC(NDS)-0833, 2021). A site's number counts its element's sites in the structure's order.", "Spin–orbit coupling is left out, which can move the gradients at and beside Te. In our tests it moved some heavy elements' by next to nothing, and Bi's in Bi₂Se₃ by over half.", "The gradients are those of the magnetic state, whose order, uneven filling of the orbitals or slight distortion can give a site a gradient or an asymmetry that the structure's symmetry forbids. Where it makes a site's atoms differ, the largest is given. An NQR line leaves out the hyperfine field of that order, which would split it."], "caution": "Some of these results are doubtful; see the notes after them.", "structure": {"cell": {"a": 9.112, "b": 5.768, "c": 9.433}, "sites": [["Pd", "2a", 0, 0, 0], ["Pd", "2a", 0, 0, 0.4961], ["Pd", "4c", 0.244, 0, 0.6757], ["Pd", "4c", 0.2463, 0, 0.1807], ["Pd", "4d", 0, 0.2491, 0.7484], ["Pd", "4e", 0.5, 0.2479, 0.6169], ["Pd", "8f", 0.25, 0.2464, 0.929], ["Ag", "2b", 0.5, 0, 0.3641], ["Te", "2b", 0.5, 0, 0.8672]], "relaxed_in": "r²SCAN", "starting_structure": "a calculated one from the Alexandria database"}, "values": {"sites": {"Pd1": {"Vzz_1e21_V_per_m2": 1.78, "asymmetry": 0.23, "Vzz_axis": "along c", "isotope": "105Pd", "quadrupole_coupling_size_MHz": 28.4, "highest_NQR_line_MHz": 8.43}, "Pd2": {"Vzz_1e21_V_per_m2": 1.14, "asymmetry": 0.09, "Vzz_axis": "along c", "isotope": "105Pd", "quadrupole_coupling_size_MHz": 18.1, "highest_NQR_line_MHz": 5.43}, "Pd3": {"Vzz_1e21_V_per_m2": -1.89, "asymmetry": 0.9, "Vzz_axis": "along b (towards a neighbouring Pd)", "isotope": "105Pd", "quadrupole_coupling_size_MHz": 30.2, "highest_NQR_line_MHz": 8.13}, "Pd4": {"Vzz_1e21_V_per_m2": 1.25, "asymmetry": 0.01, "Vzz_axis": "at 54° to its shortest bond (to Pd)", "isotope": "105Pd", "quadrupole_coupling_size_MHz": 19.9, "highest_NQR_line_MHz": 5.97}, "Pd5": {"Vzz_1e21_V_per_m2": 1.6, "asymmetry": 0.49, "Vzz_axis": "along c", "isotope": "105Pd", "quadrupole_coupling_size_MHz": 25.5, "highest_NQR_line_MHz": 7.33}, "Pd6": {"Vzz_1e21_V_per_m2": 7.46, "asymmetry": 0.14, "Vzz_axis": "towards a neighbouring Te", "isotope": "105Pd", "quadrupole_coupling_size_MHz": 119, "highest_NQR_line_MHz": 35.6}, "Pd7": {"Vzz_1e21_V_per_m2": 4.07, "asymmetry": 0.43, "Vzz_axis": "towards a neighbouring Pd", "isotope": "105Pd", "quadrupole_coupling_size_MHz": 65.0, "highest_NQR_line_MHz": 18.9}, "Ag": {"Vzz_1e21_V_per_m2": 6.25, "asymmetry": 0.17}, "Te": {"Vzz_1e21_V_per_m2": 2.46, "asymmetry": 0.23}}}, "ground_state": {"method": "r²SCAN", "program": "our DFT code", "energy_above_hull_meV_per_atom": 45, "magnetic_order": "ferromagnetic", "kind_of_order_is_decided_in_this_method": false}, "notes_on_the_results": {"notes": ["At Pd2, a coarser mesh of k-points changes the gradient by 5%.", "At Pd5, a coarser mesh of k-points changes the gradient by 8%.", "By Löwdin's projections, Pd3's d orbitals hold 9.33 electrons, and dxy + dx²−y² − (dxz + dyz)/2 − dz² is −0.03, with z along the axis of Vzz; Pd6's d orbitals hold 9.41 electrons, and dxy + dx²−y² − (dxz + dyz)/2 − dz² is +0.10, with z along the axis of Vzz; Pd7's d orbitals hold 9.35 electrons, and dxy + dx²−y² − (dxz + dyz)/2 − dz² is +0.07, with z along the axis of Vzz. These counts move charge from anions to cations, so they compare only between sites with like neighbours, and to about 0.03 electron. A positive imbalance makes Vzz more positive, but uneven p orbitals, which aren't counted, often outweigh it.", "The gradient at Pd1, Pd2, Pd3, Pd4, Pd5, Pd6 and Pd7 is what is left of large parts that cancel. In our repeats of gradients over 0.3 × 10²¹ V/m² that passed our other checks, our DFT code's and VASP's sizes differed by over a quarter at 3 of 36 sites of Pd and 12 of 55 of Pt.", "At Ag and Te, a coarser mesh of k-points may change the gradient by up to a quarter, or by 0.04 × 10²¹ V/m² where it is small.", "Where the asymmetry is near 1, Vzz's sign and axis say little.", "The remaining notes are on the crystal's structure and ground state.", "The magnetic order is undecided, since the lowest states are too close to rank with confidence. DFT often gives a metal weak moments that the real one lacks, so this one's may not be real."]}, "run_times": {"this_property": ["Our DFT code, r²SCAN single point with electric field gradients, 2 runs (16 atoms, spin-polarised): 2.0 min (360 k-points) and 5.5 min (864 k-points) on 16 vCPUs (Intel Xeon).", "Our DFT code, r²SCAN single point (16 atoms, 960 k-points, spin-polarised): 7.0 min on 16 vCPUs (Intel Xeon).", "Together these used 3.9 vCPU-hours."]}}